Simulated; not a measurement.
{"formula": "LiTl2GaI4", "space_group": "P2/m", "property": "refractive index and optical absorption", "method": {"name": "r²SCAN+rVV10 by independent particles, moved to HSE06's gap, without excitons, local fields, phonons or spin–orbit coupling", "program": "dft", "known_error": "In our tests on 54 crystals with direct gaps over 1.2 eV, it missed the refractive index measured below the gap by 3% on average, while Abbe numbers were about a quarter too high, and absorption near the edge was often only half the measured."}, "notes": ["If p, d or f levels of Tl and I form a band edge, spin–orbit coupling mixes them, which can brighten a weak or forbidden transition, though not one that parity forbids, and can shrink the spread between polarisations.", "The onsets share the error of HSE06's gap. In our tests on ten halides of Tl or Pb, HSE06 without spin–orbit coupling missed the measured gap by 0.3 eV on average, either way.", "In our tests on five halides of Tl or Pb, HSE06's gap with the coupling was 0.4 to 1.0 eV narrower than the measured one.", "The remaining notes are on the crystal's structure and ground state.", "Without spin–orbit coupling, the gap in r²SCAN+rVV10 of a halide of Tl or Pb is typically about 10% too narrow.", "With spin–orbit coupling a gap in r²SCAN+rVV10 is usually too narrow, so it needn't be nearer the real one than the gap without."], "caution": "Some of these results are doubtful; see the notes after them.", "values": {"refractive_index_at_long_wavelengths": 2.46, "electronic_permittivity": 6.05, "refractive_index_at_589_nm": 2.73, "refractive_index_at_589_nm_by_polarisation": {"along b": 2.71, "at 15° from a": 2.72, "at 34° from c": 2.77}, "birefringence_at_long_wavelengths": 0.074, "birefringence_at_589_nm": 0.063, "abbe_number": null, "onset_of_direct_absorption_at_1_per_μm_eV": 2.27, "onset_above_band_gap_eV": 0.34, "onset_of_direct_absorption_at_10_per_μm_eV": 3.09, "direct_absorption_at_589_nm_per_μm": 0.31, "efficiency_of_an_ideal_solar_cell_0.5_μm_thick_by_direct_absorption_percent": 15.2}, "structure": {"cell": {"a": 7.992, "b": 4.583, "c": 8.3, "beta": 108.37}, "sites": [["Li", "1a", 0, 0, 0], ["Tl", "1f", 0, 0.5, 0.5], ["Tl", "1g", 0.5, 0, 0.5], ["Ga", "1e", 0.5, 0.5, 0], ["I", "2m", 0.247, 0, 0.7793], ["I", "2n", 0.2274, 0.5, 0.2149]], "relaxed_in": "r²SCAN+rVV10", "starting_structure": "a calculated one from the Alexandria database"}, "ground_state": {"method": "r²SCAN+rVV10", "program": "dft", "energy_above_hull_meV_per_atom": 73, "magnetic_order": "none"}, "notes_on_the_results": {"notes": ["Every transition is moved up by 0.31 eV, which makes the least direct gap 2.01 eV, as in HSE06. The band gap in HSE06 is 1.94 eV, and without phonons nothing is absorbed between the two.", "The transition across r²SCAN+rVV10's least direct gap, at Γ, is weak: its Kane energy 2|p|²/m is 0.70 eV, as a mean over polarisations. The first transition at that point whose mean Kane energy is 1 eV or more lies 0.40 eV higher.", "Some polarisation reaches 1 per μm at 2.16 eV, and at 2.44 eV all of them do, a spread of 0.28 eV. The first polarisation lies at 8° from a and the last perpendicular to the ab plane, 83° apart.", "Up to 9 eV, the mean ε₂, smoothed by 0.1 eV, has peaks of 12 at 4.6 eV and 4.2 at 7.7 eV.", "Light of 589 nm lies above the direct gap, so the index there is the real part of a complex one, which we haven't tested and which can change fast with the wavelength. The mean index rises by 0.2353 from 656 to 486 nm, for an Abbe number of 7.4, which doesn't count, since the crystal absorbs at or near those wavelengths.", "Sunlight (AM1.5G) offers 16.1 mA/cm² above the band gap of 1.94 eV, of which a film 500 nm thick on a mirror, with no reflection at its front, absorbs 10.2 by direct transitions. With only the radiative loss of a perfect absorber with that gap, a film's efficiency would be 15.2%.", "Spin–orbit coupling, which is left out, narrows the least direct gap by 0.20 eV, and may move the onsets by as much. The absorption at 589 nm could then be much stronger."]}, "run_times": {"this_property": ["HSE06 single point with band energies (8 atoms, 45 k-points, bands at 4 k-points): 21 s on 16 vCPUs (Intel Xeon).", "r²SCAN+rVV10 single point with independent-particle optics (8 atoms, 54 k-points, 105 bands, k·p interpolation between the k-points): 51 s on 4 vCPUs (Intel Xeon).", "r²SCAN+rVV10 single point with independent-particle optics (8 atoms, 54 k-points, 1 k-point for the optics, 17 empty bands): 28 s on 4 vCPUs (Intel Xeon).", "Together these used 11 vCPU-minutes."]}}